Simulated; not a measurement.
{"formula": "C21H14ClFO2", "space_group": "P-1", "property": "relaxed structure and formation energy", "method": {"name": "r²SCAN+rVV10", "program": "dft", "known_error": "On molecular and organic crystals with hydrogen in our tests, none with a Hubbard U, it put 14 formation energies 0.1 eV per atom below their measured enthalpies, and made volumes 5% too small, on average. Its competing phases and elements may have used any of our builds. Put on one zero, their energies agreed within 0.13 meV per atom in nine of ten, but about one magnetic run in fifty ended in another state."}, "notes": ["The hull is built from a list of measured and predicted phases of these elements, in the same method. Most of those were relaxed by a learned potential and then loosely by DFT, which in a few left the potential's cell as it was.", "The formation energy leaves out zero-point energy, which matters with so much hydrogen.", "The cohesive energy is relative to free atoms, and not to free molecules.", "An organic compound can lie far above the hull and still keep, since its bonds change only over high barriers.", "The groups are judged by their atoms' distances, and leave out bonds to metals.", "A label such as C1 counts that element's sites, in the structure's order.", "The formation energy is relative to graphite, H₂ molecules, O₂ molecules, Cl₂ molecules and F₂ molecules.", "Our list of phases has no other structure of this formula, so none was compared.", "In a crystal of molecules, the gap in r²SCAN+rVV10 was typically 35 to 45% narrower than by G₀W₀ in our tests."], "structure": {"cell": {"a": 8.776, "b": 9.519, "c": 11.296, "alpha": 101.63, "beta": 103.09, "gamma": 113.5}, "sites": [["C", "2i", -0.0095, 0.061, 0.1819], ["C", "2i", 0.0095, 0.6418, 0.6126], ["C", "2i", 0.0164, 0.1606, 0.1068], ["C", "2i", 0.0421, 0.4941, 0.7597], ["C", "2i", 0.1022, 0.3682, 0.9335], ["C", "2i", 0.1155, 0.6132, 0.705], ["C", "2i", 0.142, 0.5961, 0.2804], ["C", "2i", 0.1353, 0.0559, 0.2572], ["C", "2i", 0.173, 0.4512, 0.4268], ["C", "2i", 0.1665, 0.4681, 0.855], ["C", "2i", 0.1859, 0.2551, 0.106], ["C", "2i", 0.2202, 0.3528, 0.0231], ["C", "2i", 0.2503, 0.5699, 0.3743], ["C", "2i", 0.3059, 0.1514, 0.2613], ["C", "2i", 0.3307, 0.2505, 0.1859], ["C", "2i", 0.3355, 0.1021, 0.6391], ["C", "2i", 0.3879, 0.9849, 0.6039], ["C", "2i", 0.3989, 0.2006, 0.7667], ["C", "2i", 0.4366, 0.9415, 0.1735], ["C", "2i", 0.4894, 0.8235, 0.1399], ["C", "2i", 0.4956, 0.0343, 0.3022], ["H", "2i", 0.0381, 0.6913, 0.0819], ["H", "2i", 0.0664, 0.7336, 0.5702], ["H", "2i", 0.0965, 0.835, 0.9522], ["H", "2i", 0.1396, 1.0129, 0.8166], ["H", "2i", 0.2041, 0.6897, 0.2409], ["H", "2i", 0.258, 0.6826, 0.7358], ["H", "2i", 0.2453, 0.1168, 0.5657], ["H", "2i", 0.3585, 0.4183, 0.0323], ["H", "2i", 0.3413, 0.9092, 0.5048], ["H", "2i", 0.3925, 0.6418, 0.4075], ["H", "2i", 0.352, 0.9622, 0.1007], ["H", "2i", 0.3603, 0.2942, 0.7935], ["H", "2i", 0.4634, 0.3241, 0.188], ["H", "2i", 0.4429, 0.7499, 0.04], ["O", "2i", 0.3252, 0.5327, 0.8675], ["O", "2i", 0.4474, 0.1512, 0.3444], ["Cl", "2i", 0.3046, 0.4191, 0.5462], ["F", "2i", 0.1119, 0.9575, 0.3289]], "relaxed_in": "r²SCAN+rVV10", "before_relaxation": {"source": "a measured one from the Crystallography Open Database", "space_group": "P-1", "cell": {"a": 9.045, "b": 9.833, "c": 11.474, "alpha": 99.11, "beta": 104.8, "gamma": 113.7}, "sites": [["C", "2i", 0.0002, 0.0712, 0.181], ["C", "2i", 0.0049, 0.6411, 0.6106], ["C", "2i", 0.0256, 0.1689, 0.1065], ["C", "2i", 0.0458, 0.4978, 0.7583], ["C", "2i", 0.1105, 0.3722, 0.9328], ["C", "2i", 0.1121, 0.6147, 0.7033], ["C", "2i", 0.1326, 0.5909, 0.2821], ["C", "2i", 0.1394, 0.0614, 0.2552], ["C", "2i", 0.1701, 0.449, 0.4274], ["C", "2i", 0.1705, 0.4746, 0.8563], ["C", "2i", 0.1894, 0.2575, 0.105], ["C", "2i", 0.2223, 0.3561, 0.023], ["C", "2i", 0.2412, 0.5657, 0.3758], ["C", "2i", 0.3037, 0.1483, 0.2578], ["C", "2i", 0.3284, 0.2469, 0.1834], ["C", "2i", 0.3431, 0.0991, 0.6481], ["C", "2i", 0.3964, 0.991, 0.6142], ["C", "2i", 0.4037, 0.1846, 0.7712], ["C", "2i", 0.4311, 0.9496, 0.1706], ["C", "2i", 0.4854, 0.8401, 0.1379], ["C", "2i", 0.4893, 0.0315, 0.2952], ["H", "2i", 0.009, 0.681, 0.079], ["H", "2i", 0.053, 0.723, 0.572], ["H", "2i", 0.072, 0.823, 0.948], ["H", "2i", 0.104, 0.988, 0.819], ["H", "2i", 0.186, 0.673, 0.249], ["H", "2i", 0.235, 0.68, 0.734], ["H", "2i", 0.264, 0.123, 0.584], ["H", "2i", 0.337, 0.412, 0.033], ["H", "2i", 0.353, 0.929, 0.522], ["H", "2i", 0.363, 0.628, 0.406], ["H", "2i", 0.365, 0.969, 0.112], ["H", "2i", 0.375, 0.256, 0.797], ["H", "2i", 0.441, 0.307, 0.1816], ["H", "2i", 0.448, 0.792, 0.058], ["O", "2i", 0.3249, 0.5423, 0.8731], ["O", "2i", 0.4428, 0.1429, 0.3392], ["Cl", "2i", 0.3048, 0.4177, 0.5462], ["F", "2i", 0.115, 0.9635, 0.3271]]}}, "values": {"formation_energy_eV_per_atom": -0.116, "energy_above_hull_meV_per_atom": 249, "cohesive_energy_eV_per_atom": 5.31, "band_gap_eV": 2.45, "gap_is_direct": true, "least_direct_gap_eV": 2.45, "density_g_per_cm3": 1.47, "volume_Å3_per_atom": 10.21, "magnetic_order": "none", "covalent_groups_of_non_metals_per_formula_unit": {"C21H14ClFO2": 1}, "dimensions_of_bonding": 0, "is_polar": false, "nearest_neighbours_Å": {"C–H": 1.08, "C–O": 1.24, "C–F": 1.34, "C–C": 1.35, "C–Cl": 1.73}, "neighbours": {"C1, C2, C3, C5, C6, C7, C12, C13, C15, C16, C17, C18, C19 and C20": "1 H at 1.08 to 1.09 Å and 2 C at 1.35 to 1.47 Å (C–C–C 119 to 128°)", "C4 and C11": "3 C at 1.40 to 1.48 Å", "C8": "1 F at 1.34 Å and 2 C at 1.38 and 1.39 Å", "C9": "2 C at 1.39 Å (122° apart) and 1 Cl at 1.73 Å", "C10, C14 and C21": "1 O at 1.24 to 1.38 Å and 2 C at 1.38 to 1.48 Å", "H1, H2, H3, H4, H5, H6, H7, H8, H9, H10, H11, H12, H13 and H14": "1 C at 1.08 to 1.09 Å", "O1": "1 C at 1.24 Å", "O2": "2 C at 1.38 Å (118° apart)", "Cl": "1 C at 1.73 Å", "F": "1 C at 1.34 Å"}, "lowest_mixture_of_other_formulas": [{"formula": "C", "share_of_atoms": 0.487}, {"formula": "CH4", "space_group": "I-43m", "share_of_atoms": 0.256, "formation_energy_eV_per_atom": -0.258, "structure_is_from": "the Materials Project"}, {"formula": "(H3O)Cl", "space_group": "R3m", "share_of_atoms": 0.128, "formation_energy_eV_per_atom": -0.969, "structure_is_from": "the Materials Project"}, {"formula": "(H3O)F", "space_group": "Pnma", "share_of_atoms": 0.128, "formation_energy_eV_per_atom": -1.363, "structure_is_from": "the Materials Project"}], "energy_above_that_mixture_meV_per_atom": 249}, "measured": ["Measured at 290 K: a = 9.045 Å, b = 9.833 Å, c = 11.474 Å, α = 99.11°, β = 104.80° and γ = 113.70° (Chopra et al., Acta Crystallographica C, 2007; COD 2016293). The relaxed volume is 7.7% smaller. In the measured cell, the relaxed fractional coordinates put every atom but H within 0.19 Å of its measured place, and every H within 0.45 Å. A measured place of H is often rough, above all where it was found with X-rays, which hardly see H and put it too near the atom that it is bonded to."], "notes_on_the_results": {"notes": ["DFT reaches this structure both by itself and after a learned potential has taken the relaxation's first steps. No distortion of lower symmetry was looked for, except any that an order of spins or orbitals brings, so the crystal may be unstable against one.", "Its volume ends 8% smaller than in the measured structure from which it began. The calculation leaves out thermal and zero-point expansion.", "The strongest bonds, judged by their lengths, form separate C₂₁H₁₄O₂ClF groups, and the shortest contact between those is H–O at 2.13 Å. Between atoms other than H it is C–O at 3.18 Å.", "No moments survive from a start with parallel spins.", "The band gap is direct, at the zone-boundary point k = (0.5, 0, −0.5). Here k is in the reciprocal axes of the conventional cell."]}, "run_times": {"relaxation_and_ground_state": ["The learned potential PET-MAD, first guess at the structure, which DFT may not use (78 atoms): 67 s on 4 vCPUs (AMD EPYC).", "r²SCAN+rVV10 single point, 2 runs (78 atoms, 12 k-points, spin-polarised): 18 to 30 s each on 16 vCPUs.", "r²SCAN+rVV10 relaxation, 4 runs (78 atoms): from 11 s (12 k-points, 2 steps) to 94 s (12 k-points, 16 steps) on 16 vCPUs, summing to 2.7 min.", "r²SCAN+rVV10 single point with band energies, 3 runs (78 atoms, 12 k-points): from 15 s (bands at 30 k-points) to 22 s (bands at 69 k-points) on 16 vCPUs (AMD EPYC), summing to 53 s.", "Together these used 75 vCPU-minutes."]}}